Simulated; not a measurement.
{"formula": "La2Zn4Ga3Sn", "space_group": "P-4m2", "property": "orbital make-up of the electronic states", "method": {"name": "r²SCAN, with Löwdin's projections of the states", "program": "our DFT code", "known_error": "In our tests on 61 crystals, our DFT code and VASP agreed within 0.05 eV on a centre and 1 point on a share nine times in ten, but another choice of orbitals often changes a share by 10 to 60% of itself, and typically moves a centre by 0.1 eV, or by 0.3 for an early metal's d and 0.7 for a metal's p."}, "notes": ["Our DFT code projects the states on free atoms' orbitals, made orthogonal by Löwdin's method, and our own script averages over energy, so counts and shares are approximate.", "A shell's centre is the mean energy of the middle 80% of its filled states, over all its element's atoms, and its marks are the means around their 10% and 90% points. Its count includes its share of the bonds, so a formally empty shell has one too.", "In our tests against measurement (in arXiv:1505.05245 and arXiv:2007.11150), r²SCAN put the d states of Zn and Cd 1.6 to 3.2 eV too high.", "Energies are from the Fermi level, and states are counted down to −12 eV, or −17 for La 5d, Zn 3d, Ga 4s, Ga 4p, Sn 5s and Sn 5p. A shell may have gaps between its marks, so its centre is a mean and needn't be a level. Weight in a distant band can pull a mark far out, and the centre too.", "Densities of states are of both spins, and are converged to about 5%, except beside narrow peaks and in dips. Those at the Fermi level are averaged over about 0.1 eV, so beside a steep edge they take in its tail.", "The rest of the states lies in shells that aren't named, such as most elements' outer s, or in no orbital, as between the atoms. Most metals' empty p shells aren't projected on, so their neighbours' counts and shares take in part of that weight.", "The d shell of La is wide enough to take in part of the neighbours' states, so its weight in the filled states and at the Fermi level can be too high.", "The f shell of La is empty in the free atom, so its count is mixed in from other states, and its weight in the filled states and at the Fermi level depends much on the projection.", "These states are calculated without spin–orbit coupling, which would split Sn 5p."], "values": {"filled_shells": {"La 5d": {"electrons_per_atom": 2.4, "centre_eV": -2.38, "lower_mark_eV": -7.1, "upper_mark_eV": -0.5}, "La 4f": {"electrons_per_atom": 0.2, "centre_eV": -1.52, "lower_mark_eV": -5.0, "upper_mark_eV": -0.2}, "Zn 3d": {"electrons_per_atom": 9.9, "centre_eV": -7.66, "lower_mark_eV": -8.1, "upper_mark_eV": -7.3}, "Ga 4s": {"electrons_per_atom": 1.4, "centre_eV": -6.47, "lower_mark_eV": -9.0, "upper_mark_eV": -2.4}, "Ga 4p": {"electrons_per_atom": 2.8, "centre_eV": -2.66, "lower_mark_eV": -6.9, "upper_mark_eV": -0.7}, "Sn 5s": {"electrons_per_atom": 1.4, "centre_eV": -7.76, "lower_mark_eV": -10.3, "upper_mark_eV": -3.0}, "Sn 5p": {"electrons_per_atom": 3.1, "centre_eV": -3.4, "lower_mark_eV": -7.6, "upper_mark_eV": -1.0}}, "states_at_the_fermi_level_per_eV_per_atom": 0.31, "mean_states_per_eV_per_atom_in_ranges_from_the_fermi_level": {"−1.5 to 0 eV": 0.44, "−0.3 to 0 eV": 0.29, "0 to 0.3 eV": 0.25, "0 to 1.5 eV": 0.38}, "shares_at_the_fermi_level_percent": {"La 5d": 32, "Ga 4p": 30, "Sn 5p": 9, "La 4f": 7, "Ga 4s": 5, "Sn 5s": 2, "Zn 3d": 1, "the rest": 13}, "states_at_the_fermi_level_per_eV_per_atom_of_its_element": {"La 5d": 0.49, "La 4f": 0.11, "Zn 3d": 0.011, "Ga 4s": 0.053, "Ga 4p": 0.31, "Sn 5s": 0.065, "Sn 5p": 0.29}}, "structure": {"cell": {"a": 4.376, "c": 10.653}, "sites": [["La", "2g", 0, 0.5, 0.2386], ["Zn", "1a", 0, 0, 0], ["Zn", "1b", 0.5, 0.5, 0], ["Zn", "2g", 0, 0.5, 0.6455], ["Ga", "1c", 0.5, 0.5, 0.5], ["Ga", "2g", 0, 0.5, 0.8739], ["Sn", "1d", 0, 0, 0.5]], "relaxed_in": "r²SCAN", "starting_structure": "a calculated one from the Alexandria database"}, "ground_state": {"method": "r²SCAN", "program": "our DFT code", "energy_above_hull_meV_per_atom": 21, "magnetic_order": "none"}, "notes_on_the_results": {"notes": ["Within 1.5 eV of the Fermi level the density of states, per eV and atom and averaged over about 0.1 eV, is highest (0.96) at the upper end of that range. Within 1.5 eV of the Fermi level it is lowest (0.10) at +0.40 eV."]}, "run_times": {"this_property": ["Our DFT code, r²SCAN single point with density of states (10 atoms, 256 k-points, 1,575-point k-mesh for the density of states): 29 s on 16 vCPUs (AMD EPYC)."]}}